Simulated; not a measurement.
{"formula": "PbZrO3", "space_group": "Pbam", "property": "point defect", "of": {"defect": "Tl on Pb's site", "site": ["Pb", "4h", 0.1936, 0.1243, 0.5]}, "method": {"name": "HSE06 supercell at one k-point, with the atoms relaxed from where r²SCAN left them after a search in PBEsol, and corrected for its size, with r²SCAN's changes of energy in a larger supercell of 160 atoms", "program": "VASP 6.6.1, with our DFT code for the band gap and the permittivities, and pydefect 0.10.1 for the correction", "known_error": "Only two deep acceptors' levels were checked, which were 0.06 and 0.13 eV deeper than measured; those tests had no larger supercell and no relaxation in the hybrid."}, "notes": ["Spin–orbit coupling is left out, and could move a level in the 6p shell of Tl by half an eV or more, though hardly one in its 6s shell.", "Only the nearest neighbours are listed, so longer bonds may be left out. An element's sites are numbered in the order in which the structure lists them.", "In such a compound of Pb, HSE06's gap may be too wide as well as too narrow, and the levels' depths err with it.", "The remaining notes are on the crystal's structure and ground state.", "The gap in r²SCAN is typically 20 to 30% too narrow, by our tests.", "With spin–orbit coupling a gap in r²SCAN is usually too narrow, so it needn't be nearer the real one than the gap without."], "caution": "Some of these results are doubtful; see the notes after them.", "values": {"host_band_gap_eV": 3.89, "stable_charges": [1, -1], "transition_levels": [{"charges": "+1/-1", "above_valence_band_eV": 1.04, "below_conduction_band_eV": 2.85}]}, "structure": {"cell": {"a": 5.917, "b": 11.825, "c": 8.221}, "sites": [["Pb", "4g", 0.2027, 0.1302, 0], ["Pb", "4h", 0.1936, 0.1243, 0.5], ["Zr", "8i", 0.2397, 0.3762, 0.2504], ["O", "4e", 0, 0, 0.2964], ["O", "4f", 0, 0.5, 0.269], ["O", "4g", 0.1987, 0.9031, 0], ["O", "4h", 0.2233, 0.8444, 0.5], ["O", "8i", 0.0328, 0.2383, 0.2205]], "relaxed_in": "r²SCAN", "starting_structure": "a measured one from the Crystallography Open Database"}, "ground_state": {"method": "r²SCAN", "program": "our DFT code", "energy_above_hull_meV_per_atom": 34, "magnetic_order": "none"}, "notes_on_the_results": {"notes": ["Charges from +1 to −1 were calculated, in a supercell of 80 atoms whose images lie 10.1 Å apart. There, at one mean-value k-point, away from Γ, VASP relaxed 24 defect structures with PBEsol, and then, with r²SCAN, the best at each charge that the defect held. A relaxation stops, often at its first step in the second functional, once it is predicted to gain under 4 meV more in the first or 8 meV in the second, and that gain is counted. One that runs out of steps may have up to 50 meV left. The size correction (after Kumagai and Oba) uses a static permittivity of 45 to 153 by axis. Each of two sites of Pb had its own search through the charges. The numbers here are for the site Pb2, on which the defect costs least in r²SCAN, to within 0.05 eV, at a charge of +1.", "VASP then relaxed the perfect cell and four of the defect's structures in HSE06, on the same lattice. The perfect cell's atoms moved by up to 0.04 Å, which gained 0.04 eV, and the defect's structures were given the same moves beforehand. The valence-band top is the perfect cell's highest level, moved by r²SCAN's step from its k-point to the true top. The gap of 3.89 eV is HSE06's by our DFT code on r²SCAN's structure, plus the 0.03 eV by which relaxing widened it at the cell's k-point. These values leave out spin–orbit coupling, which narrows the ground state's gap by 0.29 eV.", "With r²SCAN, VASP also relaxed the states that are stable or nearly so in a larger supercell, of 160 atoms whose images lie 14.4 Å apart, and corrected them likewise. That changed their energies by +0.03 eV at +1, +0.02 eV at 0 and 0.00 eV at −1. HSE06 wasn't run in that cell, and its energies at those charges are given the same changes.", "As the Fermi level rises through the gap, the defect's charge goes from +1 to −1. (+1/−1) lies 1.04 eV above the valence-band top and 2.85 eV below the conduction-band bottom. It takes more than one electron at once (negative U), and there the charge 0 lies 0.35 eV higher.", "Counting from the valence-band top, the study from r²SCAN's energies, in HSE06's gap of 3.86 eV on r²SCAN's structure, has (+1/−1) at 0.99 eV.", "At a charge of −1, it has 12 O at 2.76 to 3.28 Å, where Pb had 11 O at 2.46 to 3.47 Å, and lies 0.3 Å off the site. At a charge of +1, it has 6 O at 2.15 to 2.85 Å, where Pb had 6 O at 2.46 to 2.81 Å, and lies 0.3 Å off the site.", "The defect's own relaxation in HSE06 gained 0.05 eV at +1, 0.03 eV at 0 and 0.01 eV at −1.", "The following capture's numbers are only for information, and aren't settled, since one of its two states isn't counted as stable. At a charge of 0 the defect can capture an electron from the conduction-band bottom, which frees 3.20 eV. The atoms then move, by 5.3 amu^½ Å in mass-weighted distance, and give 1.24 eV to phonons, so the emission peaks at 1.96 eV. Of that relaxation, 0.33 eV is the correction for the cell's size, mostly for the ions' polarisation beyond it. The motion and its forces are only those within the cell. By the forces that set off that motion, the phonons' mean energy is 44 meV, and so the Huang–Rhys factor is 28. That makes the band 0.55 eV wide at half its height in the cold, and 0.66 eV at 300 K. The two states' parabolas cross 0.77 eV up, which is the classical barrier to capture without light. Any error in HSE06's gap passes into these energies. This capture is at the level (0/−1), 0.69 eV above the valence-band top and 3.20 eV below the conduction-band bottom. That isn't among the levels above, since the state at a charge of 0 misses being stable by 0.35 eV where it comes nearest. In that state, with one unpaired electron and 41% of the atoms' spin on one Tl, it has 6 O at 2.44 to 2.95 Å, where Pb had 6 O at 2.46 to 2.81 Å.", "The levels on the other site are only for information, and are from r²SCAN's energies in the first supercell, counted from HSE06's valence-band top. On Pb1 it costs 0.04 eV more in mid-gap, and has (+1/−1) at 0.99 eV.", "The remaining notes are on the crystal's structure and ground state.", "The ground state's band edges weren't searched for again with spin–orbit coupling, so its gap with that may be too wide."]}, "run_times": {"this_property": ["Our DFT code, r²SCAN single point (40 atoms, 16 k-points): 17 s on 4 vCPUs (AMD EPYC).", "Our DFT code, HSE06 single point with band energies (40 atoms, 18 k-points, bands at 5 k-points): 3.3 min on 32 vCPUs (AMD EPYC).", "Our DFT code, r²SCAN single point with band energies (40 atoms, 32 k-points, bands at 4 k-points): 9 s on 16 vCPUs (AMD EPYC).", "Our DFT code, r²SCAN DFPT Γ-point phonons, permittivity and Born charges with their ground state (40 atoms, 16 k-points, further k-points of its own for the field's response): 2.6 min on 16 vCPUs (AMD EPYC).", "Our DFT code, r²SCAN DFPT Γ-point phonons with their ground state (40 atoms, 72 k-points): 5.9 min on 16 vCPUs (AMD EPYC).", "pydefect, finite-size charge corrections, 43 runs: 2 to 7 s each on 4 vCPUs (AMD EPYC), summing to 2.2 min.", "Its runs, timed or not, include those on the perfect crystal, and the semilocal search for the defect's structures."]}}